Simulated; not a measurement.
{"formula": "ZnBe2Se3", "space_group": "Cc", "property": "surface energy and band edges", "of": {"face": "(1 0 1)", "terminations": ["Se, with ZnBe2Se at 0.11 Å beneath it as cut", "Se, with ZnBe2Se at 0.11 Å beneath it as cut"]}, "method": {"name": "r²SCAN on a slab, with HSE06 for the band edges that are marked so", "program": "dft", "known_error": "In our tests on ten faces, ionisation energies were on average 0.4 eV off in HSE06 and 0.8 in r²SCAN, and up to 1.1 and 1.7 too low (MgO), and seven faces' affinities 0.3 and 0.4 eV off on average, and up to 0.9 and 1.2; the surface energy is untested."}, "notes": ["The band edges are the crystal's own, and leave out the face's states in the gap, which either side may hold.", "The cut breaks 6.7 Be–Se (2.22 to 2.27 Å) and 3.3 Zn–Se (2.42 to 2.43 Å) bonds per nm², for the two new faces together.", "The slab's two sides end in the same planes, but their atoms may lie differently, so its energy and stress are their means, and any pair of numbers has one for each.", "The slab is bare and stoichiometric. A learned potential (PET-OMat) chose its cut and starting positions, from which r²SCAN relaxed it, with its middle held. A reconstruction may have been missed.", "The remaining notes are on the crystal's structure and ground state.", "The gap in r²SCAN is typically 20 to 30% too narrow, by our tests."], "structure": {"cell": {"a": 6.517, "b": 11.322, "c": 6.505, "beta": 109.1}, "sites": [["Zn", "4a", 0, 0.0863, 0], ["Be", "4a", -0.0002, 0.4167, 0.0014], ["Be", "4a", 0.002, 0.2543, 0.502], ["Se", "4a", 0.1047, 0.4183, 0.3682], ["Se", "4a", 0.1349, 0.2621, 0.8701], ["Se", "4a", 0.1394, 0.0951, 0.3934]], "relaxed_in": "r²SCAN", "starting_structure": "a calculated one from the Alexandria database", "slab": {"atoms": 108, "thickness_A": 17.0, "surface_cell": {"a": 10.61, "b": 11.32, "gamma": 90.0}}}, "values": {"mean_surface_energy_J_per_m2": 0.49, "ionisation_energy_eV": [6.02, 6.12], "electron_affinity_eV": [2.9, 3.0], "ionisation_energy_hse06_eV": [6.32, 6.42], "electron_affinity_hse06_eV": [2.79, 2.89], "empty_surface_states_below_conduction_bottom_eV": 0.25, "mean_tensile_surface_stress_averaged_over_directions_N_per_m": 0.4, "outer_atoms_move_out_from_slab_middle_A": [{"Se": 0.11}, {"Se": 0.21}]}, "ground_state": {"method": "r²SCAN", "program": "dft", "energy_above_hull_meV_per_atom": 14, "magnetic_order": "none"}, "run_times": {"this_property": ["The learned potential PET-OMat, first guess at the structure, which DFT may not use (12 atoms): 7 s on 4 vCPUs (AMD EPYC).", "The learned potential PET-OMat, screening and relaxations of candidate slabs, 3 runs (at most 128 atoms): from 36 s (1 face) to 4.7 min (14 faces) on 16 vCPUs (AMD EPYC), summing to 5.9 min.", "r²SCAN relaxation in a fixed cell, 2 runs (cell with vacuum, 4 steps): 24 s (24 atoms, 9 k-points) and 2.6 min (72 atoms, 3 k-points) on 4 vCPUs.", "r²SCAN relaxation in a fixed cell (72 atoms, 4 k-points, cell with vacuum, 4 steps): 38 s on 16 vCPUs (AMD EPYC).", "r²SCAN single point, 5 runs: from 16 s (12 atoms, 80 k-points) to 3.1 min (72 atoms, 8 k-points, cell with vacuum) on 4 vCPUs, summing to 5.3 min.", "r²SCAN single point (72 atoms, 4 k-points, cell with vacuum): 56 s on 16 vCPUs (AMD EPYC).", "r²SCAN relaxation in a fixed cell, 3 runs (cell with vacuum, 4 steps): from 19 s (36 atoms, 9 k-points) to 70 s (108 atoms, 4 k-points) on 16 vCPUs (AMD EPYC), summing to 2.4 min.", "r²SCAN single point, 7 runs (cell with vacuum): from 17 s (72 atoms, 2 k-points) to 1.8 min (108 atoms, 8 k-points) on 16 vCPUs (AMD EPYC), summing to 6.3 min.", "r²SCAN single point (24 atoms, 4 k-points, cell with vacuum): 15 s on 4 vCPUs (AMD EPYC).", "r²SCAN single point with band energies, 3 runs (cell with vacuum): from 42 s (36 atoms, 16 k-points, bands at 20 k-points) to 3.5 min (108 atoms, 8 k-points, bands at 11 k-points) on 16 vCPUs (AMD EPYC), summing to 7.1 min.", "r²SCAN single point with band energies, 2 runs (12 atoms, bands at 1 k-point): 7 s (3×3×3 k-mesh) and 10 s (36 k-points) on 4 vCPUs (AMD EPYC).", "HSE06 single point with band energies (12 atoms, 3×3×3 k-mesh, bands at 3 k-points): 19 s on 16 vCPUs (AMD EPYC).", "HSE06 single point, 3 runs (cell with vacuum): from 17 s (24 atoms, 4 k-points) to 3.1 min (72 atoms, 4 k-points) on 16 vCPUs (AMD EPYC), summing to 4.9 min.", "Together these used 8.2 vCPU-hours.", "These runs were for 3 cuts of its faces together."]}}